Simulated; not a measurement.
{"formula": "Mg2Ir2Ge", "space_group": "P4/mbm", "property": "electric field gradients and quadrupole couplings", "method": {"name": "r²SCAN", "program": "dft", "known_error": "These runs use's own PAW data, which differ from the ground state's."}, "notes": ["The gradients are for atoms at rest. Vzz is the tensor's principal value of largest size. A coupling is the size of eQVzz/h, for the isotope's tabulated quadrupole moment Q (Stone, IAEA, INDC(NDS)-0833, 2021).", "Spin–orbit coupling is left out, which can move the gradients at and beside Ir. In our tests it moved some heavy elements' by next to nothing, and Bi's in Bi₂Se₃ by over half."], "caution": "Some of these results are doubtful; see the notes after them.", "values": {"sites": {"Mg": {"Vzz_1e21_V_per_m2": 2.16, "asymmetry": 0.35, "isotope": "25Mg", "quadrupole_coupling_size_MHz": 10.4, "highest_NQR_line_MHz": 3.04}, "Ir": {"Vzz_1e21_V_per_m2": -13.5, "asymmetry": 0.04, "Vzz_axis": "along c", "isotope": "191Ir", "quadrupole_coupling_size_MHz": 267, "highest_NQR_line_MHz": 133}, "Ge": {"Vzz_1e21_V_per_m2": 18.9, "asymmetry": 0.0, "isotope": "73Ge", "quadrupole_coupling_size_MHz": 89.6, "highest_NQR_line_MHz": 14.9}}}, "structure": {"cell": {"a": 6.248, "c": 4.313}, "sites": [["Mg", "4g", 0.1633, 0.6633, 0], ["Ir", "4h", 0.3548, 0.8548, 0.5], ["Ge", "2b", 0, 0, 0.5]], "relaxed_in": "r²SCAN", "starting_structure": "a calculated one from the Open Quantum Materials Database"}, "ground_state": {"method": "r²SCAN", "program": "dft", "energy_above_hull_meV_per_atom": 42, "magnetic_order": "none"}, "notes_on_the_results": {"notes": ["By Löwdin's projections in the DFT code, Ir's d orbitals hold 8.40 electrons, and dxy + dx²−y² − (dxz + dyz)/2 − dz² is −0.38, with z along the axis of Vzz. These counts move charge from anions to cations, so they compare only between sites with like neighbours, and to about 0.03 electron. A positive imbalance makes Vzz more positive, but uneven p orbitals, which aren't counted, often outweigh it.", "The gradient at Ir is less sure than the known error says.", "At Mg and Ge, a coarser mesh of k-points may change the gradient by up to a quarter, or by 0.04 × 10²¹ V/m² where it is small.", "The remaining notes are on the crystal's structure and ground state.", "Another structure of this formula, one from OQMD in space group Immm, lies 32 meV per atom below the crystal."]}, "run_times": {"this_property": ["r²SCAN single point with electric field gradients (10 atoms, 2,420 k-points): 2.3 min on 4 vCPUs (Intel Xeon).", "r²SCAN single point with electric field gradients on a coarser k-mesh as a check (10 atoms, 1,152 k-points): 47 s on 4 vCPUs (Intel Xeon).", "r²SCAN single point (10 atoms, 504 k-points): 29 s on 4 vCPUs (Intel Xeon).", "Together these used 14 vCPU-minutes."]}}